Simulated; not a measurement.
{"formula": "KNa2PuCl6", "space_group": "R3", "property": "refractive index and optical absorption", "method": {"name": "r²SCAN+rVV10 by independent particles, moved to HSE06's gap, without excitons, local fields, phonons or spin–orbit coupling", "program": "dft", "known_error": "We have no test on magnets, and in our tests on 54 other crystals with direct gaps over 1.2 eV, it missed the refractive index measured below the gap by 3% on average."}, "notes": ["Spin–orbit coupling, which is left out, splits a partly filled f shell, and may change the gap and this spectrum markedly.", "The onsets share the error of HSE06's gap. We have no test on such magnets, and in our tests on four magnetic dioxides of actinides HSE06 missed the measured gap by 0.3 eV on average.", "Coordinates of k are in the reciprocal axes of the conventional cell.", "The remaining notes are on the crystal's structure and ground state.", "A partly filled 5f shell has several states in r²SCAN, and a calculation can end in one that is up to 0.1 eV per atom above the lowest, with another gap and another ranking of the magnetic orders.", "r²SCAN puts the filled 5f levels of plutonium too high and the empty ones too low, so the real gap may be much wider than r²SCAN's, as it was by 1.5 to 2 eV in our tests of three dioxides.", "With spin–orbit coupling a gap in r²SCAN+rVV10 is usually too narrow, so it needn't be nearer the real one than the gap without.", "r²SCAN+rVV10 can choose the wrong magnetic order, or give one to a crystal that really has none."], "caution": "Some of these results are doubtful; see the notes after them.", "structure": {"cell": {"a": 7.122, "c": 19.148}, "sites": [["K", "3a", 0, 0, 0], ["Na", "3a", 0, 0, 0.2025], ["Na", "3a", 0, 0, 0.7144], ["Pu", "3a", 0, 0, 0.5169], ["Cl", "9b", 0.0106, 0.3472, 0.7819], ["Cl", "9b", 0.0732, 0.7183, 0.2773]], "relaxed_in": "r²SCAN+rVV10", "starting_structure": "a calculated one from the Alexandria database"}, "values": {"refractive_index_at_long_wavelengths": 1.59, "electronic_permittivity": 2.53, "refractive_index_at_589_nm": 1.61, "refractive_index_at_589_nm_by_polarisation": {"across c": 1.61, "along c": 1.6}, "birefringence_at_long_wavelengths": 0.008, "birefringence_at_589_nm": 0.008, "abbe_number": 55, "onset_of_direct_absorption_at_1_per_μm_eV": 6.23, "onset_above_band_gap_eV": 2.46, "onset_of_direct_absorption_at_10_per_μm_eV": 6.31, "direct_absorption_at_589_nm_per_μm": 0, "efficiency_of_an_ideal_solar_cell_0.5_μm_thick_by_direct_absorption_percent": 0.0}, "ground_state": {"method": "r²SCAN+rVV10", "program": "dft", "energy_above_hull_meV_per_atom": 50, "magnetic_order": "ferromagnetic", "kind_of_order_is_decided_in_this_method": false}, "notes_on_the_results": {"notes": ["Every transition is moved up by 2.63 eV, which makes the least direct gap 3.77 eV, as in HSE06. That is also its band gap.", "The transition across r²SCAN+rVV10's least direct gap, at the zone-boundary point k = (0, 0.5, 1), is forbidden or nearly so: its Kane energy 2|p|²/m is under 0.01 eV. No transition at that point up to 3.0 eV higher has a mean Kane energy of 1 eV.", "Direct absorption that is under 1 per μm, but can still matter in a thick piece, begins at the least direct gap of 3.77 eV.", "The polarisations' onsets lie close together: their spread, from where one reaches 1 per μm to where all do, is 0.02 eV.", "Up to 11 eV, the mean ε₂, smoothed by 0.1 eV, has peaks of 1.1 at 6.6 eV, 0.70 at 8.3 eV, 2.4 at 9.4 eV and 2.7 at 10.3 eV.", "The shift exceeds the gap that it corrects, so the strength of the absorption near the edge is uncertain. Where that absorption is strong, the index is uncertain too, even at long wavelengths. In a magnet one shift for all transitions is crude, and those within an ion's own shell, which colour many such crystals, are missing. Its magnetic order, with its orbitals, has less symmetry than the given structure, and so adds to any difference between polarisations. Domains, or warmth, would average that part out. With Pu, spin–orbit coupling could lower the edge by anything from almost nothing to about 1.2 eV, and no value from this spectrum is corrected for that. If p, d or f levels of Pu form a band edge, spin–orbit coupling mixes them, which can brighten a weak or forbidden transition, though not one that parity forbids. r²SCAN+rVV10 misplaces the f levels of Pu, so the transitions from or to them are unreliable.", "The remaining notes are on the crystal's structure and ground state.", "The ground state's moments on plutonium are the spins alone, without the orbital moments that spin–orbit coupling brings. The real moments on plutonium, and their order, may be quite different, or they may vanish.", "The magnetic order is undecided, since the lowest states are too close to rank with confidence.", "A distortion to a lower symmetry strains the crystal by up to 0.3% and shifts atoms by up to 0.04 Å, which is averaged out in the structure that is given."]}, "run_times": {"this_property": ["HSE06 single point with band energies, 2 runs (10 atoms, 3×3×3 k-mesh, bands at 7 k-points, spin-polarised): 5.5 to 7.7 min each on 16 vCPUs.", "PBEsol+U single point, 2 runs (10 atoms, 12 k-points, spin-polarised): 25 to 50 s each on 4 vCPUs (Intel Xeon).", "PBEsol+U search for the lowest filling of the orbitals (10 atoms, 12 k-points, spin-polarised, light settings): 82 s on 4 vCPUs (Intel Xeon).", "r²SCAN+rVV10 single point with independent-particle optics, 2 runs (10 atoms, 168 k-points, spin-polarised): 5.3 min (1 k-point for the optics, 28 empty bands) and 12 min (63 empty bands, k·p interpolation between the k-points) on 16 vCPUs.", "Together these used 8.3 vCPU-hours."]}}